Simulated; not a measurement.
{"material": "amorphous Zr₃₅Al₂₇Ti₂₁Si₁₇ oxide", "nominal_atomic_percent": {"Al": 9.42, "O": 65.1, "Si": 5.93, "Ti": 7.33, "Zr": 12.22}, "how_its_cells_were_made": "The learned potential PET-MAD-S 1.6 cooled 6 melts of about 101 atoms (starting temperature 3400 to 4100 K) at 75 to 90 K/ps, with its pressure corrected to DFT's, to 45% of their starting temperature, and then to 300 K in a few ps. VASP, in r²SCAN+rVV10 without spin, then relaxed each glass's atoms and volume at 0 K. Springs kept the hot anions from pairing. So fast a quench leaves more disorder than a real glass has, and the composition may really crystallise or unmix.", "cell": "Number 4 of 6. One cell's values scatter about the glass's.", "atoms_in_the_cell": {"Al": 10, "O": 67, "Si": 6, "Ti": 7, "Zr": 13}, "structure": {"method": "A learned potential's quench, last relaxed in r²SCAN+rVV10 by our DFT code.", "cubic_cell_side_angstrom": 10.804, "positions_angstrom": {"Al": [[6.18, 4.52, 6.85], [7.05, 7.34, 6.39], [8.75, 1.25, 0.77], [6.48, 3.45, 1.17], [5.85, 5.05, 9.38], [10.12, 7.87, 9.86], [7.83, 2.9, 9.1], [10.4, 8.2, 6.04], [6.98, 8.19, 9.57], [1.94, 6.85, 0.59]], "O": [[3.14, 7.15, 10.07], [2.27, 6.47, 2.3], [8.86, 7.25, 6.46], [6.47, 3.55, 5.36], [3.97, 0.07, 0.81], [1.95, 10.55, 9.94], [4.4, 2.01, 9.14], [1.66, 3.4, 3.16], [6.22, 2.84, 2.97], [7.32, 5.37, 8.0], [7.18, 0.4, 1.5], [6.81, 2.87, 7.67], [1.58, 5.25, 10.58], [1.1, 2.19, 5.9], [1.58, 9.02, 3.56], [4.38, 9.49, 8.95], [4.8, 4.95, 7.94], [7.63, 9.68, 8.75], [2.03, 4.44, 5.75], [2.57, 2.27, 0.12], [4.59, 9.37, 3.47], [10.6, 5.74, 3.51], [3.59, 8.74, 6.4], [7.94, 4.91, 3.4], [6.24, 7.75, 7.95], [7.25, 9.14, 3.34], [10.31, 9.42, 9.0], [4.65, 7.42, 1.62], [3.64, 1.42, 3.36], [6.07, 6.55, 10.31], [8.12, 2.8, 1.43], [3.04, 7.11, 4.69], [7.3, 7.07, 1.85], [4.19, 4.41, 10.25], [6.19, 9.01, 0.17], [0.81, 7.03, 5.5], [6.26, 8.77, 5.66], [8.37, 0.77, 6.97], [1.43, 0.48, 1.59], [8.43, 1.36, 9.79], [9.88, 9.74, 5.49], [9.62, 8.25, 2.41], [4.32, 2.28, 6.19], [0.09, 0.79, 3.66], [6.81, 3.82, 10.22], [5.55, 0.15, 7.06], [6.24, 5.98, 5.62], [10.42, 6.49, 8.81], [6.05, 0.38, 4.39], [10.74, 0.66, 7.69], [8.42, 1.79, 4.72], [2.55, 0.34, 7.34], [8.5, 7.91, 10.47], [9.35, 3.81, 8.97], [10.25, 4.19, 6.42], [0.42, 7.8, 0.41], [2.48, 8.73, 1.28], [9.59, 10.48, 1.05], [9.73, 5.19, 0.68], [9.99, 3.15, 3.13], [3.92, 4.38, 4.07], [10.53, 2.31, 0.7], [5.8, 5.03, 1.71], [2.55, 6.6, 7.36], [1.39, 3.89, 8.25], [1.13, 8.8, 6.98], [5.09, 2.4, 0.84]], "Si": [[6.02, 9.54, 4.25], [2.28, 7.69, 6.19], [2.47, 0.63, 0.38], [5.93, 6.57, 1.17], [0.95, 3.64, 6.67], [4.05, 2.82, 10.48]], "Ti": [[1.16, 10.28, 8.22], [8.94, 10.77, 8.55], [0.54, 2.1, 2.49], [5.03, 9.13, 7.33], [3.1, 8.18, 3.09], [8.27, 3.09, 3.34], [4.09, 1.16, 7.58]], "Zr": [[5.27, 0.95, 2.4], [9.22, 6.22, 2.27], [4.15, 8.86, 0.03], [10.12, 0.84, 5.56], [7.91, 9.22, 1.48], [9.32, 5.46, 7.63], [2.86, 5.44, 8.84], [0.47, 9.39, 1.9], [5.81, 4.82, 3.91], [2.95, 2.7, 4.68], [1.65, 5.57, 4.02], [6.76, 1.58, 5.99], [10.8, 4.0, 10.39]]}}, "density": {"method": "The volume that VASP's r²SCAN+rVV10 gave after the learned potential's quench.", "known_error": "It was 4% from the measured density (root mean square) in 45 oxide glasses and dense films.", "g_per_cm3": 3.99}, "thermal_conductivity": {"method": "Calculated by the harmonic theory of Allen and Feldman, in r²SCAN+rVV10 without spin, by our plane-wave PAW DFT code. That relaxed the cell's atoms again at its volume, to 0.003 eV/Å, and found its force constants by perturbation theory, at 500 eV and Γ. They were interpolated to 4×4×4 wavevectors, with the long-ranged forces of the Born charges. A mode's diffusivity sums its couplings to the others by the heat flux, and we gave that sum's delta function a Gaussian's standard deviation of 1.3 meV, which is four spacings of the lower half of the modes. The modes have Bose–Einstein statistics, and the structure is frozen at every temperature. Anharmonicity, the long free paths of sound waves, any electrons' heat and a film's interfaces are left out.", "known_error": "It usually reads low, and it failed its check on films. For about 55 bulk oxide glasses at room temperature, it gave a median 0.8 of the measured value, and 0.65 to 1.1 for eight in ten. About a quarter of those were measured as diffusivities, which we multiplied by our own heat capacities. For 19 oxide and nitride films the median was 0.8 too, but that range was 0.5 to 1.6, and it predicted the changes between one laboratory's films no better than assuming none. In–Zn and In–Ga–Zn oxides read 0.45 to 0.75, and no oxide of Hf or Zr could be checked. Other temperatures are nearly unchecked, and the cold values can be much lower still, as Si₃N₄'s was at 100 K.", "at_300_k_w_per_m_k": 1.01, "along_x_y_and_z_at_300_k_w_per_m_k": [1.04, 0.95, 1.03], "by_temperature_w_per_m_k": {"100 K": 0.464, "150 K": 0.668, "200 K": 0.817, "250 K": 0.926, "300 K": 1.01, "400 K": 1.11, "500 K": 1.17, "600 K": 1.21}}, "dielectric_response": {"method": "Perturbation theory in r²SCAN+rVV10 by our DFT code, on a shifted 2×2×2 mesh, with the ions' part from the harmonic modes at Γ. One soft mode can dominate that part in a cell.", "known_error": "These weren't themselves checked against measurements. In 356 oxide cells both constants were a median 2% above those of a method in VASP, whose static constant erred by about 25% against measured oxides. That one was 1.6 to 1.8 times too high for five of nine films with much La or Zr, and only 0.4 to 0.6 of the four highest measured constants, those of Nb₂O₅, SrTa₂O₆, LaLuO₃ and a bismuth borate.", "electronic_dielectric_constant": 3.79, "static_dielectric_constant": 13.9, "mean_born_charges_e": {"Al": 2.99, "O": -2.22, "Si": 3.69, "Ti": 4.43, "Zr": 5.04}}, "run_times": ["r²SCAN+rVV10 relaxation, perturbation theory with a field and Allen–Feldman sums in our DFT code (103 atoms): 556 s on 16 vCPUs (AMD EPYC)."]}